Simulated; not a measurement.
{"formula": "C13H14N4OS", "space_group": "P2_1", "property": "spin–orbit splittings at the band edges", "method": {"name": "r²SCAN with spin–orbit coupling", "program": "dft", "known_error": "In our tests on 11 semiconductors with no atom heavier than tellurium, r²SCAN's split-off energies were typically 5% under the measured ones (in Carrier and Wei, arXiv:cond-mat/0403409), while its gaps are usually too narrow, and its spin splittings have had only one test against measurement (Sakano et al., arXiv:1205.3005)."}, "notes": ["The bands, and so the gap, were made self-consistent with spin–orbit coupling, with no atom moved.", "Coordinates of k are in the reciprocal axes of the conventional cell.", "The remaining notes are on the crystal's structure and ground state.", "In a crystal of molecules, the gap in r²SCAN+rVV10 was typically 35 to 45% narrower than by G₀W₀ in our tests."], "structure": {"cell": {"a": 6.167, "b": 7.481, "c": 13.573, "beta": 101.7}, "sites": [["C", "2a", 0.012, 0, 0.4617], ["C", "2a", 0.0272, 0.9799, 0.2158], ["C", "2a", 0.0351, 0.8615, 0.3821], ["C", "2a", 0.1417, 0.0342, 0.1358], ["C", "2a", 0.2189, 0.1658, 0.9796], ["C", "2a", 0.3278, 0.892, 0.7523], ["C", "2a", 0.3378, 0.0207, 0.6014], ["C", "2a", 0.3444, 0.9842, 0.1175], ["C", "2a", 0.3447, 0.1463, 0.4339], ["C", "2a", 0.3477, 0.5287, 0.2771], ["C", "2a", 0.3676, 0.0111, 0.352], ["C", "2a", 0.3887, 0.06, 0.0285], ["C", "2a", 0.4526, 0.4387, 0.2106], ["H", "2a", 0.0648, 0.4429, 0.4801], ["H", "2a", 0.0887, 0.6119, 0.5744], ["H", "2a", 0.1265, 0.3153, 0.6572], ["H", "2a", 0.1336, 0.7479, 0.4169], ["H", "2a", 0.1743, 0.5674, 0.2556], ["H", "2a", 0.2119, 0.2447, 0.9121], ["H", "2a", 0.2346, 0.8184, 0.7989], ["H", "2a", 0.2469, 0.26, 0.3987], ["H", "2a", 0.3677, 0.4032, 0.1355], ["H", "2a", 0.4387, 0.0767, 0.2946], ["H", "2a", 0.4581, 0.8966, 0.1659], ["H", "2a", 0.4759, 0.9009, 0.3843], ["H", "2a", 0.4589, 0.5387, 0.9974], ["H", "2a", 0.5071, 0.193, 0.472], ["O", "2a", 0.1773, 0.4651, 0.803], ["N", "2a", 0.1499, 0.9381, 0.308], ["N", "2a", 0.2209, 0.9304, 0.6594], ["N", "2a", 0.2302, 0.0687, 0.5072], ["N", "2a", 0.4485, 0.5705, 0.3704], ["S", "2a", 0.0033, 0.1712, 0.0411]], "relaxed_in": "r²SCAN+rVV10", "starting_structure": "a measured one from the Crystallography Open Database"}, "values": {"r²SCAN_gap_without_the_coupling_eV": 3.0, "r²SCAN_gap_with_the_coupling_eV": 3.0, "valence_top_at": "near k = (0.42, 0, −0.67)", "conduction_bottom_at": "Γ", "valence_spin_splitting_meV": 1, "valence_spin_splitting_coefficient_α_eV_Å": "under 0.05", "conduction_spin_splitting_meV": 0, "conduction_spin_splitting_coefficient_α_eV_Å": "under 0.05"}, "ground_state": {"method": "r²SCAN+rVV10", "program": "dft", "energy_above_hull_meV_per_atom": 216, "magnetic_order": "none"}, "notes_on_the_results": {"notes": ["Without the coupling, neither edge is a threefold level that lies clear of the other bands, so no split-off energy is given.", "Spins at the valence edge: the band's two branches lie 1.0 meV apart. The edge lies 0.128 Å⁻¹ from the zone-boundary point k = (0.5, 0, −0.5), where time reversal makes them meet, and under 1 meV higher than the band there. Near that point they have no splitting that is linear in k, or one with a coefficient under 0.05 eV Å. The fit gives about 0.005, which is too small to be resolved here.", "Spins at the conduction edge: the band's two branches lie within 1 meV of each other. Near Γ they have no splitting that is linear in k, or one with a coefficient under 0.05 eV Å."]}, "run_times": {"this_property": ["r²SCAN single point, 2 runs (66 atoms): 13 s (16 k-points) and 34 s (75 k-points) on 16 vCPUs (Intel Xeon).", "r²SCAN single point with band energies, 2 runs (66 atoms, 16 k-points): 34 s (bands at 34 k-points) and 56 s (bands at 56 k-points) on 16 vCPUs (Intel Xeon).", "r²SCAN+SOC single point with band energies (66 atoms, 16 k-points, with a search for the band edges over many further k-points): 3.4 min on 16 vCPUs (Intel Xeon).", "Together these used 91 vCPU-minutes."]}}